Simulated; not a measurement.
{"step": "SiF3I* → SiF2I* + F*", "face": "Mo₃Si(110)", "about": "Part of a network of reactions for the thermal atomic layer deposition of Mo3Si on itself. The slab was cut from the crystal at rev-vdW-DF2's lattice (a = 4.891 Å), and is 6.7 Å thick, with its lowest 44% of atoms held and Si outermost. In rev-vdW-DF2 it had the lowest surface energy of 15 endings of 5 low-index faces that aren't polar, each in its smallest cell, at chemical potentials midway between those of the film's equilibria with its two neighbouring solids. In rev-vdW-DF2's tests of this slab with Cl, CO and an adatom, a finer k-mesh than the energies' moved an energy of adsorption by up to 0.008 eV (0.5%), a wider cell (where the site was the same) by 0.005 eV (0.3%), and more held layers by 0.05 eV (3.1%), where the percentages are of those energies' mean size.", "method": "Plane-wave PAW DFT in our DFT code. rev-vdW-DF2 made the structures and vibrations, from starts that learned potentials proposed, and r²SCAN+rVV10, optB88-vdW and RPBE are single points on those structures. optB88-vdW is close kin to rev-vdW-DF2, so their agreement shows little, and RPBE has no dispersion, so it binds large fragments too weakly. A star marks what is adsorbed. Each fragment is alone in its cell on a clean face, where a film that grows is crowded and rough. Energies are electronic, with no zero-point energy unless they say so. The slab is Mo48Si24, with its lowest 32 atoms held, in a cell of 1.35 nm² by 25 Å, with a dipole correction. Its k-mesh is 2×2 shifted for structures and 3×3 shifted for energies, which are extrapolated from a Gaussian smearing of 0.2 eV. Each energy had a search for lower electronic states. rev-vdW-DF2's also tested for a magnet, and the other methods have spin only where it found one. Wavenumbers are with the slab held still, so by the reduced mass the stretch of a bond to one of its atoms is too low, by up to about half where that atom is much the lighter. Reactants and products are each at their lowest found, and apart, from runs that aren't among those timed here. For a metal complex that any cycle doses, a whole silane, H2, O2, O3 and N2O, that is only among the forms in which it lands from the gas. Free molecules and solids were relaxed in rev-vdW-DF2 too, in cells and meshes of their own, and each method has one cutoff for them and the slab. Atoms count as bonded within 1.22 times the sum of their covalent radii plus 0.1 Å, and hollows of different stacking aren't told apart.", "search": "The learned potential PET-MAD began 18 scans and 40 guesses with the bonds half made, and refined the lowest, which it also tried at 24 other places. Another learned potential climbed from 32 copies of the lowest tops. DFT tried 3 of the lowest paths, and a lower one may exist. Moves between sites and conformers are taken to be faster than the step. One calculator jumped between all these structures, which is the likely cause of any warning on its trajectory's energy.", "known_errors": ["Against 15 barriers of small molecules on Ru, Rh, Ir and NiAl, derived from measurements (three are those of functionals that match molecular beams, one of them RPBE), the mean absolute error was 0.41 eV (46% of the mean size) in rev-vdW-DF2, 0.50 (55%) in r²SCAN+rVV10, 0.35 (39%) in optB88-vdW and 0.16 (18%) in RPBE. On average rev-vdW-DF2 put the 7 from the gas 0.56 eV (77%) too low, the 5 splittings on the surface 0.29 eV (31%) too low and the 3 recombinations 0.28 eV (22%) too high. In rev-vdW-DF2, 29 differences between them of over 0.2 eV (0.87 on average) were 58% off, and 86% had the right sign. So rev-vdW-DF2 missed our pass mark (0.2 eV and 25%, with differences under 50% off and 85% right in sign). RPBE met it. Trends between faces are barely tested. No measured case had a halogen, a precursor or a large ligand, or was on Mo or a silicide.", "A random 162 steps were searched again on PET-MAD alone, about three times as hard and from another seed. In rev-vdW-DF2 its top was over 0.1 eV lower (about 14% of a typical barrier) in 24, and that much higher in 11. Only 10 of the lower ones were converged saddles that lead to the products, and those were at most 0.5 eV lower.", "As a test of the program alone, VASP made r²SCAN+rVV10 single points on the same structures for 1099 steps of smaller fragments without spin. Its barriers differed from our DFT code's by a mean 0.004 eV (0.6% of their mean size), and by at most 0.03."], "outcome": "The top is a saddle that was converged on DFT's forces, with a negative curvature along its mode. DFT relaxations from its two sides gave the structures before and after it. Those could stop at 0.05 eV/Å, so either may be a shelf and no true minimum. It's the highest point of a path of several stages, not all of which DFT followed. The reactants are still whole on both sides of this saddle, so it only changes how they're bound. A further search went on from there towards the products, and its top lies 0.45 eV lower in rev-vdW-DF2.", "top_above_the_reactants_eV": {"rev-vdW-DF2": 0.85, "r²SCAN+rVV10": 0.86, "optB88-vdW": 0.82, "RPBE": 0.96, "range": "0.14 eV, 16% of their mean size (0.04 eV without RPBE)"}, "top_above_the_free_molecule_eV": {"rev-vdW-DF2": 0.35, "r²SCAN+rVV10": 0.33, "optB88-vdW": 0.27, "RPBE": 1.15, "range": "0.88 eV, 168% of their mean size (0.08 eV without RPBE)", "signs": "agree"}, "reaction_energy_eV": {"rev-vdW-DF2": -0.96, "r²SCAN+rVV10": -0.79, "optB88-vdW": -0.94, "RPBE": -0.81, "range": "0.17 eV, 19% of their mean size (0.17 eV without RPBE)", "signs": "agree"}, "rates": {"about": "By transition-state theory, at kT/h over the highest in free energy of the top and the two sides, with no tunnelling, diffusion or count of equivalent paths. Where two fragments meet, a constant is per site, and is to be multiplied by both coverages. The adsorbate's atoms vibrate harmonically on a rigid slab, with imaginary modes and those under 50 cm⁻¹ raised to that, which understates the entropy of what is loosely bound.", "°C": [200, 300, 400], "forward": {"rev-vdW-DF2_zero_point_change_to_the_top_eV": -0.03, "rev-vdW-DF2_prefactor_over_the_top_at_300_°C_per_s": "8.7e+11", "log10_rate_constant_per_s": {"rev-vdW-DF2": [3.2, 4.7, 5.8], "r²SCAN+rVV10": [3.0, 4.6, 5.7], "optB88-vdW": [3.5, 5.0, 6.0], "RPBE": [1.9, 3.7, 4.9], "range": [1.6, 1.3, 1.1], "range_without_RPBE": [0.5, 0.4, 0.3]}}, "backward": {"rev-vdW-DF2_zero_point_change_to_the_top_eV": 0.01, "rev-vdW-DF2_prefactor_over_the_top_at_300_°C_per_s": "1.8e+12", "log10_rate_constant_per_s": {"rev-vdW-DF2": [-7.1, -3.7, -1.3], "r²SCAN+rVV10": [-5.5, -2.4, -0.2], "optB88-vdW": [-6.6, -3.3, -1.0], "RPBE": [-6.7, -3.4, -1.1], "range": [1.6, 1.3, 1.1], "range_without_RPBE": [1.6, 1.3, 1.1]}}, "from_the_gas": {"about": "Of an ideal gas that is trapped at every collision, and then either leaves or takes this step, on 15 sites a nm².", "collisions_per_site_and_s_at_10_Pa": [5500.0, 5000.0, 4600.0], "log10_chance_per_collision": {"rev-vdW-DF2": [-8.3, -7.5, -6.8], "r²SCAN+rVV10": [-8.1, -7.3, -6.7], "optB88-vdW": [-7.4, -6.7, -6.2], "RPBE": [-16.7, -14.4, -12.8], "range": [9.3, 7.7, 6.6], "range_without_RPBE": [0.9, 0.8, 0.6]}}}, "in_rev-vdW-DF2": {"apart": {"SiF3I*": "I to 1 Mo", "F*": "F to 1 Si", "SiF2I*": "Si to 1 Mo; I to 1 Mo"}, "along_the_path": {"before": {"eV_against_the_top_on_the_structures_mesh": -0.82, "parting_Si2–F3_Å": 1.58, "bonded": "I to 1 Mo"}, "top": {"eV_against_the_top_on_the_structures_mesh": 0.0, "parting_Si2–F3_Å": 1.66, "bonded": "Si to 1 Si; F to 1 Mo"}, "after": {"eV_against_the_top_on_the_structures_mesh": -0.5, "parting_Si2–F3_Å": 1.83, "bonded": "Si to 1 Si; F to 1 Mo; I to 1 Si"}}, "at_the_top": {"bonds_to_the_slab_Å": {"Si2–Si(s)": [2.92], "F3–Mo(s)": [2.44]}, "own_bonds_Å": {"F1–Si2": 1.62, "Si2–F3": 1.66, "Si2–F4": 1.59, "Si2–I5": 2.47}, "bader_charge_e": -0.23, "bader_charges_e": {"F1": -0.87, "Si2": 2.84, "F3": -0.89, "F4": -0.84, "I5": -0.47}, "work_function_eV": {"clean": 4.7, "with_it": 5.0}, "d_band_centre_of_the_bonded_atoms_when_clean_eV": -0.28, "largest_move_of_a_slab_atom_Å": 0.05, "wavenumbers_cm-1": "144i 16 22 28 65 110 156 177 213 228 331 352 592 845 882", "structure_Å": "F1 0.00 0.00 2.35; Si2 -1.60 -0.11 2.55; F3 -3.10 -0.36 1.88; F4 -1.70 -1.17 3.73; I5 -2.02 2.21 3.30; Si(s) -0.94 -1.40 0.02; Mo(s) -3.36 -0.53 -0.54"}}, "notes": ["SiF3I* is taken as it lands from the gas, with no full bond from its Si to the slab. A form with one may be much lower, and may be the one in which it lands on another face.", "In RPBE the reactant lies above the free molecule at this structure, so that method's rates here mean little."], "run_times": ["a search for a fragment's poses with the learned potential PET-MAD (77 atoms): 418 s on 16 vCPUs (AMD EPYC).", "a search for a step's saddles with the learned potential PET-MAD, 2 runs (77 atoms): 1,326 to 1,896 s each on 16 vCPUs (AMD EPYC, Intel Xeon).", "rev-vdW-DF2 search for a saddle and its ends in our DFT code, with the learned potential PET-MAD choosing the steps, 3 runs (77 atoms): 679 to 1,592 s each on 16 vCPUs (AMD EPYC, Intel Xeon).", "rev-vdW-DF2 relaxation of a slab in our DFT code (72 atoms): 31 s on 16 vCPUs (AMD EPYC).", "rev-vdW-DF2 single point on a slab in our DFT code, with a search for lower electronic states, 3 runs (72 to 77 atoms): 15 to 577 s each on 16 vCPUs (AMD EPYC, Intel Xeon).", "r²SCAN+rVV10 single point on a slab in our DFT code, with a search for lower electronic states, 2 runs (72 to 77 atoms): 108 to 186 s each on 16 vCPUs (AMD EPYC).", "optB88-vdW single point on a slab in our DFT code, with a search for lower electronic states, 2 runs (72 to 77 atoms): 43 to 63 s each on 16 vCPUs (AMD EPYC).", "RPBE single point on a slab in our DFT code, with a search for lower electronic states, 2 runs (72 to 77 atoms): 35 to 39 s each on 16 vCPUs (AMD EPYC).", "searches for saddles and their ends with a learned potential, and not DFT (77 atoms): 18 s on one shared H100.", "rev-vdW-DF2 force constants of an adsorbate by finite differences in our DFT code (77 atoms): 1,158 s on 16 vCPUs (Intel Xeon)."]}